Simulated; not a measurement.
{"formula": "Y2Pd6Si", "space_group": "R-3m", "property": "relaxed structure and formation energy", "method": {"name": "r²SCAN", "program": "dft", "known_error": "On alloys and other crystals with few anions or none in our tests, it missed measured formation enthalpies by 0.05 eV per atom and volumes by 1.5% on average. Its competing phases and elements may have used any of our builds. Put on one zero, their energies agreed within 0.13 meV per atom in nine of ten, but about one magnetic run in fifty ended in another state."}, "notes": ["A learned potential took the relaxation's first steps, and DFT finished it. No distortion of lower symmetry was looked for, except any that an order of spins or orbitals brings, so the crystal may be unstable against one.", "The hull is built from a list of measured and predicted phases of these elements, in the same method. Most of those were relaxed by a learned potential and then loosely by DFT, which in a few left the potential's cell as it was.", "In our tests the cohesive energies of 22 transition metals missed by 0.4 eV per atom on average, and a compound carries its elements' errors in proportion.", "The states at the Fermi level are averaged over about 0.1 eV.", "The formation energy is relative to hcp Y (ferromagnetic in r²SCAN, unlike the real metal; the moments lower that metal by about 40 meV per Y atom), fcc Pd (ferromagnetic in r²SCAN, unlike the real metal; the moments lower that metal by about 10 meV per Pd atom) and diamond Si."], "caution": "Some of these results are doubtful; see the notes after them.", "structure": {"cell": {"a": 5.687, "c": 16.826}, "sites": [["Y", "6c", 0, 0, 0.2711], ["Pd", "18h", 0.1641, 0.8359, 0.5666], ["Si", "3a", 0, 0, 0]], "relaxed_in": "r²SCAN", "before_relaxation": {"source": "a guess, made by putting other elements into another crystal's structure, and relaxing or resizing it with learned potentials", "space_group": "R-3m", "cell": {"a": 5.722, "c": 16.703}, "sites": [["Y", "6c", 0, 0, 0.2695], ["Pd", "18h", 0.1636, 0.8364, 0.5674], ["Si", "3a", 0, 0, 0]]}}, "values": {"formation_energy_eV_per_atom": -0.921, "energy_above_hull_meV_per_atom": 22, "cohesive_energy_eV_per_atom": 5.09, "band_gap_eV": 0.0, "states_at_fermi_level_per_eV_per_atom": 0.31, "unenhanced_sommerfeld_coefficient_mJ_per_K2_per_mol_of_atoms": 0.74, "density_g_per_cm3": 8.93, "volume_Å3_per_atom": 17.45, "magnetic_order": "none", "dimensions_of_bonding": 3, "is_polar": false, "nearest_neighbours_Å": {"Pd–Si": 2.37, "Y–Pd": 2.91}, "neighbours": {"Y": "12 Pd (6 at 2.91, 3 at 3.17 and 3 at 3.33 Å)", "Pd": "1 Si at 2.37 Å, 6 Pd (2 at 2.76, 2 at 2.80 and 2 at 2.89 Å) and 4 Y (2 at 2.91, 1 at 3.17 and 1 at 3.33 Å)", "Si": "6 Pd at 2.37 Å"}, "shortest_distances_of_other_pairs_Å": {"Y–Si": 3.45, "Y–Y": 3.89}, "lowest_mixture_of_other_formulas": [{"formula": "Y4Pd12Si", "space_group": "Im-3m", "share_of_atoms": 0.673, "formation_energy_eV_per_atom": -0.943, "structure_is_by_analogy": true}, {"formula": "Y2Pd5Si2", "space_group": "P4/mmm", "share_of_atoms": 0.253, "formation_energy_eV_per_atom": -0.974, "structure_is_from": "Alexandria"}, {"formula": "Y3Pd20Si6", "space_group": "Fm-3m", "share_of_atoms": 0.074, "formation_energy_eV_per_atom": -0.834, "structure_is_by_analogy": true}], "energy_above_that_mixture_meV_per_atom": 22}, "notes_on_the_results": {"notes": ["Learned potentials relaxed some other structures of this formula and put them higher, and DFT didn't calculate them, so one may still be lower. The nearest is in space group Fm-3m, and is estimated to lie about 30 meV per atom higher.", "The relaxed crystal is itself among the listed phases, one built by analogy with a form of Ca₂Pd₆Si.", "No lower state came from starting with parallel spins."]}, "run_times": {"relaxation_and_ground_state": ["The learned potential PET-MAD, first guess at the structure, which DFT may not use (9 atoms): 10 s on 4 vCPUs (AMD EPYC).", "r²SCAN single point, 5 runs (9 atoms): from 7 s (6×6×6 k-mesh, light settings) to 14 s (675 k-points) on 4 vCPUs (AMD EPYC), summing to 49 s.", "r²SCAN relaxation (9 atoms, 245 k-points, 6 steps): 5 s on 16 vCPUs (AMD EPYC).", "r²SCAN single point with band energies (9 atoms, 320 k-points, bands at 165 k-points): 9 s on 16 vCPUs (Intel Xeon).", "Together these used 7.7 vCPU-minutes."]}}